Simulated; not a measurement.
{"formula": "InGeO3", "space_group": "C2/c", "property": "Seebeck coefficient against doping and temperature", "of": {"carriers": "holes"}, "method": {"name": "Boltzmann equation at a constant relaxation time, on r²SCAN's bands with spin–orbit coupling", "program": "The DFT code and BoltzTraP2 26.3.1", "known_error": "In our only tests with gaps over 1 eV in r²SCAN, on three oxides and TiCoSb, whose gaps reach 2.2 eV, it fell short of all 14 measured coefficients, typically by a third."}, "notes": ["BoltzTraP2 interpolated the bands from 227 k-points that symmetry leaves distinct, and misses further points near the edges by about 1 meV.", "Each mass is that of one parabolic band with as many holes and the same conductivity or Seebeck coefficient.", "The values without an axis are for grains of all orientations side by side. In so low a symmetry the axes are the conductivity's principal ones, which are found anew at each doping and temperature.", "While one sign of carrier conducts, the coefficient depends on how the relaxation time changes with energy, and not on its length. The second set of values has scattering in proportion to the density of states, which in doped crystals missed measurements by more, nearly always falling short, and sometimes had the wrong sign.", "Doping only moves the Fermi level in the static crystal's bands, which is crude at 10²¹ per cm³. Phonon drag and polarons are left out, and whether the crystal can be so doped or so heated isn't calculated.", "The remaining notes are on the crystal's structure and ground state.", "The gap of an oxide of Zn, Cd, In or tetravalent Sn in r²SCAN is often half the real one."], "caution": "Some of these results are doubtful; see the notes after them.", "values": {"net_doping_per_cm3": [1e+18, 1e+19, 1e+20, 1e+21], "seebeck_coefficient_microvolt_per_K": {"300 K": [639, 441, 252, 110], "600 K": [741, 542, 346, 159], "900 K": [785, 587, 389, 195]}, "seebeck_coefficient_with_scattering_by_density_of_states_microvolt_per_K": {"300 K": [557, 360, 171, 30], "600 K": [667, 469, 274, 107], "900 K": [751, 553, 357, 186]}, "seebeck_coefficient_by_axis_microvolt_per_K": {"best conducting": {"300 K": [636, 438, 249, 102], "600 K": [728, 529, 332, 144], "900 K": [768, 570, 373, 197]}, "second": {"300 K": [640, 443, 256, 124], "600 K": [763, 565, 369, 186], "900 K": [812, 613, 415, 200]}, "third": {"300 K": [643, 446, 256, 107], "600 K": [736, 538, 341, 151], "900 K": [774, 576, 378, 181]}}, "conductivity_over_relaxation_time_1e18_per_ohm_m_s": {"300 K": [0.0096, 0.095, 0.93, 7.5], "600 K": [0.0068, 0.068, 0.66, 5.7], "900 K": [0.0052, 0.052, 0.51, 4.6]}, "conductivity_over_relaxation_time_by_axis_1e18_per_ohm_m_s": {"best conducting": {"300 K": [0.014, 0.14, 1.3, 11], "600 K": [0.0092, 0.092, 0.9, 7.5], "900 K": [0.0065, 0.065, 0.64, 5.7]}, "second": {"300 K": [0.0082, 0.081, 0.78, 6.5], "600 K": [0.0063, 0.063, 0.62, 5.6], "900 K": [0.0055, 0.055, 0.55, 5.0]}, "third": {"300 K": [0.0067, 0.067, 0.66, 5.5], "600 K": [0.0048, 0.048, 0.47, 4.0], "900 K": [0.0035, 0.035, 0.35, 3.1]}}, "fermi_level_below_the_valence_band_top_eV": {"300 K": [-0.12, -0.06, 0.0, 0.09], "600 K": [-0.32, -0.2, -0.08, 0.06], "900 K": [-0.54, -0.36, -0.18, 0.01]}, "conductivity_mass_in_electron_masses": {"300 K": [2.9, 3.0, 3.0, 3.7], "600 K": [4.2, 4.2, 4.2, 4.9], "900 K": [5.4, 5.4, 5.5, 6.1]}, "seebeck_mass_in_electron_masses": {"300 K": [3.1, 3.1, 3.2, 4.0], "600 K": [3.4, 3.4, 3.4, 3.3], "900 K": [3.2, 3.2, 3.2, 3.1]}, "highest_power_factor_over_relaxation_time_1e10_W_per_m_K2_s": {"300 K": 9.2, "600 K": 15, "900 K": 18}, "doping_at_that_power_factor_per_cm3": {"300 K": 8e+20, "600 K": 8e+20, "900 K": 1e+21}, "seebeck_coefficient_at_that_power_factor_microvolt_per_K": {"300 K": 124, "600 K": 177, "900 K": 195}, "gap_of_these_bands_eV": 2.19}, "structure": {"cell": {"a": 10.461, "b": 9.669, "c": 5.635, "beta": 104.34}, "sites": [["In", "4e", 0, 0.1067, 0.25], ["In", "4e", 0, 0.6884, 0.25], ["Ge", "8f", 0.2173, 0.4111, 0.3027], ["O", "8f", 0.1118, 0.0614, 0.6218], ["O", "8f", 0.1491, 0.491, 0.5289], ["O", "8f", 0.1563, 0.2464, 0.2383]], "relaxed_in": "r²SCAN", "starting_structure": "a calculated one from the Open Quantum Materials Database"}, "ground_state": {"method": "r²SCAN", "program": "dft", "energy_above_hull_meV_per_atom": 134, "magnetic_order": "none"}, "notes_on_the_results": {"notes": ["The bands have a gap of 2.19 eV, against a gap of 2.19 eV without spin–orbit coupling.", "Within 0.3 eV of their top, the valence bands have maxima at Γ (one valley).", "The highest power factor is sought among the dopings of 10¹⁷ to 10²¹ per cm³ that give the coefficient the carriers' own sign, and leave the Fermi level within 0.5 eV of the gap. At 900 K it is still rising at one of those limits."]}, "run_times": {"this_property": ["r²SCAN+SOC single point with band energies, 2 runs (20 atoms, 36 k-points): 31 s (bands at 47 k-points) and 1.8 min (bands at 204 k-points) on 16 vCPUs (Intel Xeon).", "BoltzTraP2, band interpolation and Boltzmann transport (20 atoms, 5 bands, 227 irreducible k-points): 4 s on 4 vCPUs (AMD EPYC).", "BoltzTraP2, band interpolation and search for valleys (20 atoms, 5 bands, 227 irreducible k-points): 2 s on 4 vCPUs (AMD EPYC).", "Together these used 37 vCPU-minutes."]}}